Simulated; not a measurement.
{"formula": "Pb3(XeF2)11(PF6)6", "space_group": "C2/m", "property": "spin–orbit splittings at the band edges", "method": {"name": "r²SCAN with spin–orbit coupling", "program": "dft", "known_error": "In our tests on 11 semiconductors with no atom heavier than tellurium, r²SCAN's split-off energies were typically 5% under the measured ones (in Carrier and Wei, arXiv:cond-mat/0403409), while its gaps are usually too narrow, and its spin splittings have had only one test against measurement (Sakano et al., arXiv:1205.3005)."}, "notes": ["The bands, and so the gap, were made self-consistent with spin–orbit coupling, with no atom moved.", "The crystal has an inversion, which with time reversal keeps every level twofold, so no band's spins are split.", "Coordinates of k are in the reciprocal axes of the conventional cell.", "The remaining notes are on the crystal's structure and ground state.", "Without spin–orbit coupling, the gap in r²SCAN+rVV10 of a halide of Tl or Pb is typically about 10% too narrow.", "With spin–orbit coupling a gap in r²SCAN+rVV10 is usually too narrow, so it needn't be nearer the real one than the gap without."], "caution": "The crystal's structure or ground state is in some doubt; see the notes after the results.", "values": {"r²SCAN_gap_without_the_coupling_eV": 3.37, "r²SCAN_gap_with_the_coupling_eV": 3.2, "valence_top_at": "near k = (0, 0.25, 0)", "conduction_bottom_at": "Γ", "valence_spin_splitting_meV": 0, "valence_spin_splitting_coefficient_α_eV_Å": 0, "conduction_spin_splitting_meV": 0, "conduction_spin_splitting_coefficient_α_eV_Å": 0}, "structure": {"cell": {"a": 12.777, "b": 11.414, "c": 18.087, "beta": 106.41}, "sites": [["Pb", "2a", 0, 0, 0], ["Pb", "4i", 0.381, 0, 0.6404], ["P", "4i", 0.1577, 0, 0.4419], ["P", "4i", 0.2053, 0, 0.8005], ["P", "4i", 0.3388, 0, 0.1937], ["Xe", "2b", 0, 0.5, 0], ["Xe", "4e", 0.25, 0.25, 0], ["Xe", "8j", 0.0681, 0.2216, 0.1993], ["Xe", "8j", 0.1147, 0.2669, 0.6], ["F", "4g", 0, 0.3239, 0], ["F", "4i", 0.0344, 0, 0.3898], ["F", "4i", 0.1025, 0, 0.8351], ["F", "4i", 0.1214, 0, 0.5203], ["F", "4i", 0.2025, 0, 0.3673], ["F", "4i", 0.2257, 0, 0.2154], ["F", "4i", 0.2888, 0, 0.4967], ["F", "4i", 0.2775, 0, 0.1021], ["F", "4i", 0.3119, 0, 0.765], ["F", "4i", 0.4043, 0, 0.2869], ["F", "4i", 0.4565, 0, 0.176], ["F", "8j", 0.0194, 0.3722, 0.4281], ["F", "8j", 0.0435, 0.3048, 0.2907], ["F", "8j", 0.0932, 0.1393, 0.1064], ["F", "8j", 0.1306, 0.1314, 0.9612], ["F", "8j", 0.161, 0.359, 0.8061], ["F", "8j", 0.1498, 0.1003, 0.7402], ["F", "8j", 0.1611, 0.1414, 0.4436], ["F", "8j", 0.2486, 0.1659, 0.6261], ["F", "8j", 0.2338, 0.4007, 0.1386]], "relaxed_in": "r²SCAN+rVV10", "starting_structure": "a measured one from the Crystallography Open Database"}, "ground_state": {"method": "r²SCAN+rVV10", "program": "dft", "energy_above_hull_meV_per_atom": 0, "magnetic_order": "none"}, "notes_on_the_results": {"notes": ["Without the coupling, neither edge is a threefold level that lies clear of the other bands, so no split-off energy is given.", "The remaining notes are on the crystal's structure and ground state.", "The crystal's relaxation moved far from the starting structure.", "Its volume ends 5% smaller than in the measured structure from which it began. The calculation leaves out thermal and zero-point expansion.", "The ground state's band edges weren't searched for again with spin–orbit coupling, so its gap with that may be too wide."]}, "run_times": {"this_property": ["r²SCAN single point, 2 runs (78 atoms): 26 s (9 k-points) and 38 s (30 k-points) on 16 vCPUs (Intel Xeon).", "r²SCAN single point with band energies, 2 runs (78 atoms, 9 k-points): 30 s (bands at 11 k-points) and 2.4 min (bands at 32 k-points) on 16 vCPUs (Intel Xeon).", "r²SCAN+SOC single point with band energies (78 atoms, 9 k-points, with a search for the band edges over many further k-points): 2.5 min on 16 vCPUs (Intel Xeon).", "Together these used 1.7 vCPU-hours."]}}